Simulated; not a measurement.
{"formula": "ZrMnCu4", "space_group": "F-43m", "property": "magnetocrystalline anisotropy and orbital moments", "method": {"name": "r²SCAN with spin–orbit coupling, by second variation with a local stand-in for r²SCAN's exchange–correlation kernel in the spins' response", "program": "dft", "known_error": "We haven't tested its orbital moments against measurements."}, "notes": ["These values belong to the calculated collinear order, which may well not be the real one, and another order would have others.", "Orbital moments are means over a site's atoms, within atomic spheres, in second variation, and positive where parallel to the atom's spin.", "The finest k-mesh has 512 points, with 58 empty bands and a smearing of 0.1 eV.", "The remaining notes are on the crystal's structure and ground state.", "r²SCAN can give a metal moments that are too large, or that the real one lacks, and can choose the wrong order."], "caution": "The crystal's structure or ground state is in some doubt; see the notes after the results.", "structure": {"cell": {"a": 6.925}, "sites": [["Zr", "4a", 0, 0, 0], ["Mn", "4c", 0.25, 0.25, 0.25], ["Cu", "16e", 0.6244, 0.6244, 0.6244]], "relaxed_in": "r²SCAN", "starting_structure": "a calculated one from the Alexandria database"}, "values": {"anisotropy_constant_MJ_per_m3": null, "spin_magnetisation_T": 0.56, "orbital_moments_μB": {"spins along a": {"Zr": -0.006, "Mn": 0.002, "Cu": 0.004}}}, "ground_state": {"method": "r²SCAN", "program": "dft", "energy_above_hull_meV_per_atom": 32, "magnetic_order": "ferromagnetic", "kind_of_order_is_decided_in_this_method": false}, "notes_on_the_results": {"notes": ["Spin–orbit coupling is added to the collinear state by second variation. In r²SCAN the spin moments within atomic spheres are Zr −0.16, Mn 4.10, Cu 0.03 μB.", "The crystal and its order are cubic, so to second order in the coupling no direction is favoured. The fourth-order constant that is left isn't calculated. In a metal it is usually some hundredths of a MJ/m³, but can be much more where an atom has a large orbital moment.", "The remaining notes are on the crystal's structure and ground state.", "The magnetic order is undecided, since the lowest states are too close to rank with confidence."]}, "run_times": {"this_property": ["r²SCAN single point with force-theorem magnetic anisotropy (6 atoms, 8×8×8 k-mesh, spin-polarised): 53 s on 4 vCPUs (Intel Xeon)."]}}